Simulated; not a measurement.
{"formula": "Ba4Pd3NbO12", "space_group": "R-3m", "property": "relaxed structure and formation energy", "method": {"name": "r²SCAN", "program": "dft", "known_error": "On oxides and halides in our tests, it missed measured formation enthalpies by 0.07 eV per atom and volumes by 1% on average. Its competing phases and elements may have used any of our builds. Put on one zero, their energies agreed within 0.13 meV per atom in nine of ten, but about one magnetic run in fifty ended in another state."}, "notes": ["A learned potential took the relaxation's first steps, and DFT finished it. No distortion of lower symmetry was looked for, except any that an order of spins or orbitals brings, so the crystal may be unstable against one.", "The hull is built from a list of measured and predicted phases of these elements, in the same method. Most of those were relaxed by a learned potential and then loosely by DFT, which in a few left the potential's cell as it was.", "In our tests the cohesive energies of 22 transition metals missed by 0.4 eV per atom on average, and a compound carries its elements' errors in proportion.", "The states at the Fermi level are averaged over about 0.1 eV.", "A label such as Ba1 counts that element's sites, in the structure's order.", "The formation energy is relative to bcc Ba, fcc Pd (ferromagnetic in r²SCAN, unlike the real metal; the moments lower that metal by about 10 meV per Pd atom), bcc Nb and O₂ molecules.", "Our list of phases has no other structure of this formula, so none was compared.", "Without a U, r²SCAN can turn an insulating oxide or halide with moments into a metal.", "r²SCAN can give a metal moments that are too large, or that the real one lacks, and can choose the wrong order."], "caution": "Some of these results are doubtful; see the notes after them.", "structure": {"cell": {"a": 5.772, "c": 29.357}, "sites": [["Ba", "6c", 0, 0, 0.2135], ["Ba", "6c", 0, 0, 0.3725], ["Pd", "3a", 0, 0, 0], ["Pd", "6c", 0, 0, 0.0903], ["Nb", "3b", 0, 0, 0.5], ["O", "18h", 0.1542, 0.8458, 0.956], ["O", "18h", 0.162, 0.838, 0.5385]], "relaxed_in": "r²SCAN", "before_relaxation": {"source": "a guess, made by putting other elements into another crystal's structure, and relaxing or resizing it with learned potentials", "space_group": "R-3m", "cell": {"a": 5.77, "c": 29.249}, "sites": [["Ba", "6c", 0, 0, 0.2127], ["Ba", "6c", 0, 0, 0.3737], ["Pd", "3a", 0, 0, 0], ["Pd", "6c", 0, 0, 0.0897], ["Nb", "3b", 0, 0, 0.5], ["O", "18h", 0.1541, 0.8459, 0.9551], ["O", "18h", 0.1618, 0.8382, 0.5388]]}}, "values": {"formation_energy_eV_per_atom": -2.085, "energy_above_hull_meV_per_atom": 25, "cohesive_energy_eV_per_atom": 5.13, "band_gap_eV": 0.0, "states_at_fermi_level_per_eV_per_atom": 0.18, "unenhanced_sommerfeld_coefficient_mJ_per_K2_per_mol_of_atoms": 0.42, "density_g_per_cm3": 6.78, "volume_Å3_per_atom": 14.12, "magnetic_order": "ferromagnetic", "kind_of_order_is_decided_in_this_method": false, "net_moment_μB_per_formula_unit": 1.0, "dimensions_of_bonding": 3, "is_polar": false, "nearest_neighbours_Å": {"Nb–O": 1.97, "Pd–O": 2.01, "Ba–O": 2.86}, "neighbours": {"Ba1": "12 O (3 at 2.86, 6 at 2.90 and 3 at 3.03 Å) [BaO₁₂ cuboctahedron]", "Ba2": "12 O (6 at 2.89, 3 at 3.03 and 3 at 3.08 Å) [BaO₁₂ anticuboctahedron]", "Pd1": "6 O at 2.01 Å [PdO₆ octahedron, angles 83 to 97°]", "Pd2": "6 O (3 at 2.04 and 3 at 2.06 Å) [PdO₆ octahedron, angles 81 to 93°]", "Nb": "6 O at 1.97 Å [NbO₆ octahedron]", "O1": "2 Pd at 2.01 and 2.06 Å (81° apart) and 4 Ba (1 at 2.86, 2 at 2.89 and 1 at 3.03 Å)", "O2": "1 Nb at 1.97 Å, 1 Pd at 2.04 Å (Nb–O–Pd 178°) and 4 Ba (2 at 2.90, 1 at 3.03 and 1 at 3.08 Å)"}, "shortest_distances_of_other_pairs_Å": {"Pd–Pd": 2.65, "Ba–Pd": 3.44, "Ba–Nb": 3.6}, "lowest_mixture_of_other_formulas": [{"formula": "BaPdO3", "space_group": "P6_3cm", "share_of_atoms": 0.562, "formation_energy_eV_per_atom": -1.664, "structure_is_by_analogy": true}, {"formula": "Ba5Nb4O15", "space_group": "P-3m1", "share_of_atoms": 0.3, "formation_energy_eV_per_atom": -3.21, "structure_is_from": "the Materials Project"}, {"formula": "Ba4Pd3O9", "space_group": "P1", "share_of_atoms": 0.1, "formation_energy_eV_per_atom": -1.891, "structure_is_by_analogy": true}, {"formula": "PdO", "space_group": "P4_2/mmc", "share_of_atoms": 0.037, "formation_energy_eV_per_atom": -0.586, "structure_is_from": "the Materials Project"}], "energy_above_that_mixture_meV_per_atom": 25}, "notes_on_the_results": {"notes": ["Through its 12 O, Ba1 shares faces with 7 Ba, 4 Pd and 3 Nb, and corners with 9 Ba and 3 Pd. Through its 12 O, Ba2 shares faces with 7 Ba, 6 Pd and 1 Nb, and corners with 9 Ba and 3 Pd. Through its 6 O, Pd1 shares faces with 6 Ba and 2 Pd, and corners with 6 Ba. Through its 6 O, Pd2 shares faces with 7 Ba and 1 Pd, and corners with 3 Ba and 3 Nb. Through its 6 O, Nb shares faces with 8 Ba, and corners with 6 Pd.", "The relaxed crystal is itself among the listed phases, one built by analogy with a form of Ba₄Ru₃NbO₁₂.", "The magnetic order is undecided, since the lowest states are too close to rank with confidence.", "The Pd ions lie on a symmetry axis and, by a rough count from the net moment, may have their d level partly filled, and no run started from a Jahn–Teller distortion that alternates from ion to ion. So r²SCAN could have missed a gap that needs such a distortion, or an order of the orbitals or charges.", "Its Fermi level lies about 0.2 eV above a gap of about 1.3 eV, with 1 electron between them for every 20 atoms."]}, "run_times": {"relaxation_and_ground_state": ["The learned potential PET-MAD, first guess at the structure, which DFT may not use (20 atoms): 11 s on 4 vCPUs (AMD EPYC).", "r²SCAN single point, 8 runs (20 atoms): from 8 s (64 k-points, light settings) to 23 s (64 k-points, spin-polarised, light settings) on 4 vCPUs (AMD EPYC), summing to 2.1 min.", "r²SCAN single point, 7 runs (spin-polarised): from 12 s (20 atoms, 128 k-points, light settings) to 37 s (40 atoms, 64 k-points, light settings) on 16 vCPUs (AMD EPYC), summing to 2.4 min.", "r²SCAN relaxation (20 atoms, 196 k-points, spin-polarised, 6 steps): 27 s on 16 vCPUs (AMD EPYC).", "r²SCAN single point with band energies, 2 runs (20 atoms, 392 k-points, spin-polarised): 23 s (bands at 35 k-points) and 34 s (bands at 98 k-points) on 16 vCPUs (AMD EPYC).", "Together these used 70 vCPU-minutes."]}}